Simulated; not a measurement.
{"formula": "TlFeCl5", "space_group": "P-1", "property": "altermagnetism and spin splitting", "method": {"name": "r²SCAN+U+rVV10 (U = 2.5 eV on Fe)", "program": "dft", "known_error": "Its classing of a given order agreed with a second analysis for all 137 antiferromagnets in our tests, so it is as sure as the calculated order and structure."}, "notes": ["The values leave out spin–orbit coupling.", "The remaining notes are on the crystal's structure and ground state.", "In our tests on five chlorides and bromides, the gap in r²SCAN with a U was up to 1.5 eV too narrow.", "r²SCAN+U+rVV10 can choose the wrong magnetic order, or give one to a crystal that really has none."], "caution": "The crystal's structure or ground state is in some doubt; see the notes after the results.", "structure": {"cell": {"a": 6.854, "b": 7.319, "c": 9.01, "alpha": 97.57, "beta": 104.03, "gamma": 106.06}, "sites": [["Tl", "1a", 0, 0, 0], ["Tl", "1g", 0, 0.5, 0.5], ["Fe", "2i", 0.5026, 0.1812, 0.7704], ["Cl", "2i", 0.0925, 0.2049, 0.2492], ["Cl", "2i", 0.1397, 0.7233, 0.1546], ["Cl", "2i", 0.382, 0.8856, 0.6303], ["Cl", "2i", 0.4063, 0.2111, 0.9908], ["Cl", "2i", 0.4074, 0.3898, 0.6419]], "relaxed_in": "r²SCAN+U+rVV10 (U = 2.5 eV on Fe)", "starting_structure": "a calculated one from the Alexandria database"}, "values": {"is_altermagnet": false, "largest_spin_moment_within_a_sphere_μB": 3.88}, "ground_state": {"method": "r²SCAN+U+rVV10", "program": "dft", "energy_above_hull_meV_per_atom": 59, "magnetic_order": "antiferromagnetic"}, "notes_on_the_results": {"notes": ["In the calculated order, spins are parallel out to 5.22 Å, and opposed in all of the Fe–Fe pairs at 5.83 Å and in none at 6.85 Å. The real crystal's pattern can be another.", "It isn't an altermagnet, since a translation takes one spin's atoms to the other's, which makes the two spins' bands the same at every k-point. None of the orders that were searched is one.", "The remaining notes are on the crystal's structure and ground state.", "The crystal's relaxation moved far from the starting structure."]}}